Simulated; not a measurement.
{"formula": "BaCa2Pd2", "space_group": "C2/m", "property": "orbital make-up of the electronic states", "method": {"name": "r²SCAN, with Löwdin's projections of the states", "program": "our DFT code", "known_error": "In our tests on 61 crystals, our DFT code and VASP agreed within 0.05 eV on a centre and 1 point on a share nine times in ten, but another choice of orbitals often changes a share by 10 to 60% of itself, and typically moves a centre by 0.1 eV, or by 0.3 for an early metal's d and 0.7 for a metal's p."}, "notes": ["Our DFT code projects the states on free atoms' orbitals, made orthogonal by Löwdin's method, and our own script averages over energy, so counts and shares are approximate.", "A shell's centre is the mean energy of the middle 80% of its filled states, over all its element's atoms, and its marks are the means around their 10% and 90% points. Its count includes its share of the bonds, so a formally empty shell has one too.", "Energies are from the Fermi level, and states are counted down to −12 eV, or −17 for Ba 5p. A shell may have gaps between its marks, so its centre is a mean and needn't be a level. Weight in a distant band can pull a mark far out, and the centre too.", "Densities of states are of both spins, and are converged to about 5%, except beside narrow peaks and in dips. Those at the Fermi level are averaged over about 0.1 eV, so beside a steep edge they take in its tail.", "The rest of the states lies in shells that aren't named, such as most elements' outer s, or in no orbital, as between the atoms. Most metals' empty p shells aren't projected on, so their neighbours' counts and shares take in part of that weight.", "The empty d shells of Ba and Ca are projected on for the shares, and not for the counts.", "The d shells of Ba and Ca are wide enough to take in part of the neighbours' states, so their weight at the Fermi level can be too high.", "These states are calculated without spin–orbit coupling, which would split Ba 5p."], "values": {"filled_shells": {"Ba 5p": {"electrons_per_atom": 6.0, "centre_eV": -13.93, "lower_mark_eV": -14.0, "upper_mark_eV": -13.8}, "Pd 4d": {"electrons_per_atom": 9.7, "centre_eV": -2.7, "lower_mark_eV": -3.4, "upper_mark_eV": -1.9}}, "states_at_the_fermi_level_per_eV_per_atom": 0.49, "mean_states_per_eV_per_atom_in_ranges_from_the_fermi_level": {"−1.5 to 0 eV": 0.48, "−0.3 to 0 eV": 0.46, "0 to 0.3 eV": 0.46, "0 to 1.5 eV": 0.8}, "shares_at_the_fermi_level_percent": {"Ca 3d": 28, "Ba 5d": 26, "Pd 4d": 7, "the rest": 39}, "states_at_the_fermi_level_per_eV_per_atom_of_its_element": {"Ba 5d": 0.63, "Ca 3d": 0.34, "Pd 4d": 0.081}}, "structure": {"cell": {"a": 12.08, "b": 4.519, "c": 5.867, "beta": 104.57}, "sites": [["Ba", "2a", 0, 0, 0], ["Ca", "4i", 0.3351, 0, 0.3913], ["Pd", "4i", 0.2818, 0, 0.8745]], "relaxed_in": "r²SCAN", "starting_structure": "a calculated one from the Alexandria database"}, "ground_state": {"method": "r²SCAN", "program": "our DFT code", "energy_above_hull_meV_per_atom": 77, "magnetic_order": "none"}, "notes_on_the_results": {"notes": ["Within 1.5 eV of the Fermi level the density of states, per eV and atom and averaged over about 0.1 eV, is highest (1.40) at the upper end of that range. Within 1.5 eV of the Fermi level it is lowest (0.37) at −1.45 eV."]}, "run_times": {"this_property": ["Our DFT code, r²SCAN single point with density of states, 2 runs (5 atoms, 486 k-points, 3,072-point k-mesh for the density of states): 61 to 81 s each on 16 vCPUs (Intel Xeon).", "Of these, the runs added for the analysis of the shells (methods run: r²SCAN) used 22 vCPU-minutes.", "Of these, the runs added for the analysis of the Fermi level (methods run: r²SCAN) used 16 vCPU-minutes.", "A calculation may also rest on runs that weren't added for it."]}}